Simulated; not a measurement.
{"material": "amorphous Ta₄₄Ti₃₀Si₂₁La₅ oxide", "nominal_atomic_percent": {"La": 1.56, "O": 68.7, "Si": 6.57, "Ta": 13.77, "Ti": 9.39}, "how_its_cells_were_made": "The learned potential PET-MAD-S 1.6 cooled 6 melts of about 100 atoms (starting temperature 4100 to 4400 K) at 91 to 97 K/ps, with its pressure corrected to DFT's, to 45% of their starting temperature, and then to 300 K in a few ps. VASP, in r²SCAN+rVV10 without spin, then relaxed each glass's atoms and volume at 0 K. Springs kept the hot anions from pairing. So fast a quench leaves more disorder than a real glass has, and the composition may really crystallise or unmix.", "cell": "Number 3 of 6. One cell's values scatter about the glass's.", "atoms_in_the_cell": {"La": 1, "O": 66, "Si": 7, "Ta": 13, "Ti": 9}, "structure": {"method": "A learned potential's quench, last relaxed in r²SCAN+rVV10 by our DFT code.", "cubic_cell_side_angstrom": 10.805, "positions_angstrom": {"La": [[5.53, 10.59, 7.02]], "O": [[2.28, 2.39, 4.67], [10.54, 1.52, 5.26], [5.86, 1.91, 1.28], [2.11, 5.07, 4.2], [7.13, 9.38, 9.37], [4.96, 3.67, 6.09], [10.07, 2.11, 8.24], [6.54, 5.11, 3.15], [10.27, 5.98, 10.27], [2.17, 10.61, 9.39], [6.07, 1.93, 4.1], [0.23, 1.27, 2.62], [8.36, 4.18, 8.4], [2.16, 8.34, 6.58], [3.13, 5.7, 9.2], [6.09, 7.78, 7.29], [1.59, 1.88, 7.42], [3.42, 1.41, 0.38], [0.75, 8.16, 2.19], [5.22, 10.25, 3.12], [0.68, 1.73, 10.5], [2.28, 4.39, 6.77], [8.64, 5.75, 1.73], [8.76, 8.17, 0.27], [0.67, 10.42, 7.08], [7.66, 7.55, 4.05], [0.37, 5.59, 2.35], [8.11, 5.96, 6.63], [9.45, 5.75, 4.35], [1.98, 6.53, 0.4], [7.59, 6.55, 9.24], [6.64, 3.01, 9.79], [1.64, 7.35, 4.55], [10.23, 4.24, 6.28], [4.58, 8.67, 5.49], [3.57, 6.07, 2.13], [7.78, 3.81, 5.22], [5.83, 5.19, 8.0], [4.26, 3.77, 3.51], [4.48, 9.06, 8.9], [1.92, 10.58, 1.65], [4.05, 3.1, 8.73], [9.76, 8.28, 6.54], [5.03, 0.69, 9.4], [1.38, 10.25, 4.34], [9.93, 10.25, 1.15], [7.21, 10.3, 1.26], [0.84, 4.31, 9.03], [5.65, 7.68, 2.52], [2.08, 3.21, 2.21], [10.02, 10.21, 9.25], [9.62, 3.59, 2.96], [4.37, 4.11, 0.36], [5.33, 6.94, 10.57], [0.81, 6.42, 7.38], [3.24, 8.5, 3.15], [3.24, 10.78, 5.9], [8.36, 1.13, 10.2], [9.7, 9.62, 3.91], [8.28, 1.05, 3.15], [7.4, 9.93, 5.71], [3.79, 6.36, 6.67], [0.89, 8.09, 9.17], [4.29, 9.31, 0.83], [7.16, 1.43, 7.47], [5.61, 6.33, 4.98]], "Si": [[4.61, 8.93, 2.37], [8.9, 4.91, 5.64], [2.69, 3.62, 3.67], [6.38, 6.67, 3.55], [5.04, 7.28, 6.16], [9.68, 5.19, 2.83], [7.42, 5.45, 8.04]], "Ta": [[8.11, 2.3, 8.73], [1.71, 1.6, 1.22], [1.16, 6.22, 9.47], [6.5, 0.76, 2.55], [8.62, 8.76, 5.12], [5.92, 3.74, 4.48], [8.48, 10.08, 10.69], [3.88, 5.87, 0.21], [0.3, 9.91, 2.54], [0.51, 0.65, 8.83], [1.87, 6.66, 2.73], [1.54, 0.95, 5.68], [4.96, 2.45, 10.34]], "Ti": [[3.8, 10.31, 10.13], [2.02, 6.16, 6.03], [4.14, 4.44, 7.56], [0.55, 8.54, 7.45], [0.63, 3.56, 7.48], [9.73, 1.95, 3.68], [6.01, 8.0, 9.16], [8.69, 6.47, 0.04], [2.79, 9.1, 4.99]]}}, "density": {"method": "The volume that VASP's r²SCAN+rVV10 gave after the learned potential's quench.", "known_error": "It was 4% from the measured density (root mean square) in 45 oxide glasses and dense films.", "g_per_cm3": 5.5}, "thermal_conductivity": {"method": "Calculated by the harmonic theory of Allen and Feldman, in r²SCAN+rVV10 without spin, by our plane-wave PAW DFT code. That relaxed the cell's atoms again at its volume, to 0.003 eV/Å, and found its force constants by perturbation theory, at 500 eV and Γ. They were interpolated to 4×4×4 wavevectors, with the long-ranged forces of the Born charges. A mode's diffusivity sums its couplings to the others by the heat flux, and we gave that sum's delta function a Gaussian's standard deviation of 1.3 meV, which is four spacings of the lower half of the modes. The modes have Bose–Einstein statistics, and the structure is frozen at every temperature. Anharmonicity, the long free paths of sound waves, any electrons' heat and a film's interfaces are left out.", "known_error": "It usually reads low, and it failed its check on films. For about 55 bulk oxide glasses at room temperature, it gave a median 0.8 of the measured value, and 0.65 to 1.1 for eight in ten. About a quarter of those were measured as diffusivities, which we multiplied by our own heat capacities. For 19 oxide and nitride films the median was 0.8 too, but that range was 0.5 to 1.6, and it predicted the changes between one laboratory's films no better than assuming none. In–Zn and In–Ga–Zn oxides read 0.45 to 0.75, and no oxide of Hf or Zr could be checked. Other temperatures are nearly unchecked, and the cold values can be much lower still, as Si₃N₄'s was at 100 K.", "at_300_k_w_per_m_k": 0.779, "along_x_y_and_z_at_300_k_w_per_m_k": [0.79, 0.772, 0.776], "by_temperature_w_per_m_k": {"100 K": 0.391, "150 K": 0.538, "200 K": 0.643, "250 K": 0.721, "300 K": 0.779, "400 K": 0.858, "500 K": 0.906, "600 K": 0.936}}, "dielectric_response": {"method": "Perturbation theory in r²SCAN+rVV10 by our DFT code, on a shifted 2×2×2 mesh, with the ions' part from the harmonic modes at Γ. One soft mode can dominate that part in a cell.", "known_error": "These weren't themselves checked against measurements. In 356 oxide cells both constants were a median 2% above those of a method in VASP, whose static constant erred by about 25% against measured oxides. That one was 1.6 to 1.8 times too high for five of nine films with much La or Zr, and only 0.4 to 0.6 of the four highest measured constants, those of Nb₂O₅, SrTa₂O₆, LaLuO₃ and a bismuth borate.", "electronic_dielectric_constant": 4.08, "static_dielectric_constant": 17.0, "mean_born_charges_e": {"La": 4.56, "O": -2.38, "Si": 3.99, "Ta": 6.25, "Ti": 4.78}}, "run_times": ["r²SCAN+rVV10 relaxation, perturbation theory with a field and Allen–Feldman sums in our DFT code (96 atoms): 473 s on 16 vCPUs (AMD EPYC)."]}